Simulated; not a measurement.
{"series": "A molecule breaks one of a surface atom's bonds (the etchant: H₂O₂; the proton's relay: none; the atom's end groups: (OH)₃; the atom's bonds to the solid: 1; the earlier steps: 2 × H₂O; the kind of bond: one to the solid)", "what_changes": "the surface and its site", "about": "These values are gathered from the members' own records, and the series may have further members that aren't given here. A pair of members is compared in the methods that have both. The methods disagree on it if two put it in opposite orders, each by more than any stated margin, and it's otherwise too close to tell if one is within that margin. Signs are counted likewise. A percentage is null where the mean size is within the margin. Agreement between methods doesn't show that they're right.", "quantities": [{"quantity": "the reaction energy, in eV", "methods_and_checks": [{"for": ["Si(110), with one H on each top Si atom; site 1; (*Si)Si(OH)₃; bond to *Si (a back bond)"], "about": "Plane-wave PAW DFT on slabs in VASP 6.6.1, with no zero-point terms. A learned potential proposed the structures, r²SCAN+rVV10 converged them, and any other method is a single point on those. Where 17 saddles from the same search were set against experiments, mostly for small molecules on silicon and metals, r²SCAN+rVV10's energy from the gas was off by 0.38 eV on average (70% of their mean size), and too low in 16. Against seven measured activation energies of eliminations from silanes, halodisilanes and germanes in the gas, r²SCAN+rVV10 with zero-point terms was off by 0.18 eV on average (8%), and missed our mark on the changes between like reactions (0.28 eV off, or about 100% of their mean size). On those molecules ωB97M-V (7%) and CCSD(T) (5%) met our marks. The highest step of one atom's removal didn't predict the measured activation energies of eight whole etches of Si and SiO₂, and missed our mark. Three of those, all by halogens or their atoms, had a stage for which no path to a stable product was found, and the other five were off by 0.8 eV on average (about 80%). These checks, and any counts of repeated searches, are from calculations in our DFT code, another code. The quickest 26 of 28 steps that were searched afresh in both codes had the same sort of outcome, though in one a search found only a part of the path. Their r²SCAN+rVV10 barriers and other energies differed by a mean 0.018 eV (under 2%), and by at most 0.05 eV but for two reaction energies (0.13 and 0.28 eV), whose searches probably found different products. The other 2 weren't compared. RPBE has no dispersion term, so can put a state that dispersion binds, as it does a large adsorbed molecule, far too high. The methods' agreement is therefore also counted without it. A value “on a cluster” is a hybrid's on the slab, corrected to the named method on a cluster that is cut from it, and so isn't independent of that hybrid's."}, {"for": ["Si(111), with one H on each top Si atom; site 1; (*Si)Si(OH)₃; bond to *Si (a back bond)"], "about": "Plane-wave PAW DFT on slabs in VASP 6.6.1, with no zero-point terms. A learned potential proposed the structures, r²SCAN+rVV10 converged them, and any other method is a single point on those. Where 17 saddles from the same search were set against experiments, mostly for small molecules on silicon and metals, r²SCAN+rVV10's energy from the gas was off by 0.38 eV on average (70% of their mean size), and too low in 16. Against seven measured activation energies of eliminations from silanes, halodisilanes and germanes in the gas, r²SCAN+rVV10 with zero-point terms was off by 0.18 eV on average (8%), and missed our mark on the changes between like reactions (0.28 eV off, or about 100% of their mean size). On those molecules ωB97M-V (7%) and CCSD(T) (5%) met our marks. The highest step of one atom's removal didn't predict the measured activation energies of eight whole etches of Si and SiO₂, and missed our mark. Three of those, all by halogens or their atoms, had a stage for which no path to a stable product was found, and the other five were off by 0.8 eV on average (about 80%). These checks, and any counts of repeated searches, are from calculations in our DFT code, another code. The quickest 26 of 28 steps that were searched afresh in both codes had the same sort of outcome, though in one a search found only a part of the path. Their r²SCAN+rVV10 barriers and other energies differed by a mean 0.018 eV (under 2%), and by at most 0.05 eV but for two reaction energies (0.13 and 0.28 eV), whose searches probably found different products. The other 2 weren't compared. RPBE has no dispersion term, so can put a state that dispersion binds, as it does a large adsorbed molecule, far too high. The methods' agreement is therefore also counted without it."}], "members": [{"member": "Si(110), with one H on each top Si atom; site 1; (*Si)Si(OH)₃; bond to *Si (a back bond)", "note": "Its own record lists a doubt. Earlier steps left its group in a pit, and the value includes the relief of any strain there.", "r²SCAN+rVV10": -6.64, "CCSD(T) on a cluster": -6.64, "HSE06-D3(BJ)": -6.32, "rev-vdW-DF2": -6.24, "RPBE": -7.02, "ωB97M-V on a cluster": -6.63}, {"member": "Si(111), with one H on each top Si atom; site 1; (*Si)Si(OH)₃; bond to *Si (a back bond)", "note": "Its own record lists a doubt. A search for the etchant's first reaction there has a record of its own. Earlier steps left its group in a pit, and the value includes the relief of any strain there.", "r²SCAN+rVV10": -5.25, "HSE06-D3(BJ)": -5.0, "rev-vdW-DF2": -4.86, "RPBE": -5.26}], "agreement": {"margin": 0.03, "all methods but CCSD(T) on a cluster and RPBE and ωB97M-V on a cluster": {"on_each_member's_sign": {"agree": 2, "disagree": 0}, "on_each_pair's_order": {"agree": 1, "disagree": 0}}, "all methods": {"on_each_member's_sign": {"agree": 2, "disagree": 0}, "on_each_pair's_order": {"agree": 1, "disagree": 0}}, "HSE06-D3(BJ) against r²SCAN+rVV10": {"on_each_member's_sign": {"agree": 2, "disagree": 0}, "on_each_pair's_order": {"agree": 1, "disagree": 0}, "mean_difference": 0.285, "mean_absolute_difference_as_percent_of_the_mean_size": 4.8, "mean_absolute_difference_in_changes_between_members_as_percent_of_their_mean_size": 5.0}, "rev-vdW-DF2 against r²SCAN+rVV10": {"on_each_member's_sign": {"agree": 2, "disagree": 0}, "on_each_pair's_order": {"agree": 1, "disagree": 0}, "mean_difference": 0.395, "mean_absolute_difference_as_percent_of_the_mean_size": 6.6, "mean_absolute_difference_in_changes_between_members_as_percent_of_their_mean_size": 0.7}, "RPBE against r²SCAN+rVV10": {"on_each_member's_sign": {"agree": 2, "disagree": 0}, "on_each_pair's_order": {"agree": 1, "disagree": 0}, "mean_difference": -0.195, "mean_absolute_difference_as_percent_of_the_mean_size": 3.3, "mean_absolute_difference_in_changes_between_members_as_percent_of_their_mean_size": 26.6}}}]}